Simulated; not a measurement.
{"formula": "Ba10TiRu4O20", "space_group": "Fmm2", "property": "relaxed structure and formation energy", "method": {"name": "r²SCAN", "program": "dft", "known_error": "On oxides and halides in our tests, it missed measured formation enthalpies by 0.07 eV per atom and volumes by 1% on average. Its competing phases and elements may have used any of our builds. Put on one zero, their energies agreed within 0.13 meV per atom in nine of ten, but about one magnetic run in fifty ended in another state."}, "notes": ["A learned potential took the relaxation's first steps, and DFT finished it. No distortion of lower symmetry was looked for, except any that an order of spins or orbitals brings, so the crystal may be unstable against one.", "The hull is built from a list of measured and predicted phases of these elements, in the same method. Most of those were relaxed by a learned potential and then loosely by DFT, which in a few left the potential's cell as it was.", "In our tests the cohesive energies of 22 transition metals missed by 0.4 eV per atom on average, and a compound carries its elements' errors in proportion.", "The states at the Fermi level are averaged over about 0.1 eV.", "A label such as Ba1 counts that element's sites, in the structure's order.", "The formation energy is relative to bcc Ba, ω-Ti (lower in r²SCAN than its usual form), hcp Ru and O₂ molecules.", "Our list of phases has no other structure of this formula, so none was compared.", "Without a U, r²SCAN can turn an insulating oxide or halide with moments into a metal.", "The calculation leaves out spin–orbit coupling, which is strong on Ru, and can change or remove the moments, and with them the order and any gap.", "r²SCAN can give a metal moments that are too large, or that the real one lacks, and can choose the wrong order."], "caution": "Some of these results are doubtful; see the notes after them.", "values": {"formation_energy_eV_per_atom": -2.493, "energy_above_hull_meV_per_atom": 3, "cohesive_energy_eV_per_atom": 5.55, "band_gap_eV": 0.0, "states_at_fermi_level_per_eV_per_atom": 0.24, "unenhanced_sommerfeld_coefficient_mJ_per_K2_per_mol_of_atoms": 0.57, "density_g_per_cm3": 6.64, "volume_Å3_per_atom": 15.32, "magnetic_order": "ferromagnetic", "kind_of_order_is_decided_in_this_method": false, "net_moment_μB_per_formula_unit": 8.2, "dimensions_of_bonding": 3, "is_polar": true, "nearest_neighbours_Å": {"Ti–O": 1.92, "Ru–O": 2.0, "Ba–O": 2.7}, "neighbours": {"Ba1, Ba2, Ba3, Ba4 and Ba5": "9 O at 2.70 to 2.88 Å", "Ti": "6 O (2 at 1.92, 2 at 1.98 and 2 at 2.09 Å) [TiO₆ octahedron, angles 87 to 94°]", "Ru1 and Ru2": "6 O at 2.00 to 2.05 Å [RuO₆ octahedron]", "O1": "1 Ti at 1.98 Å and 5 Ba at 2.76 to 2.88 Å", "O2, O3, O4 and O5": "1 Ru at 2.04 to 2.05 Å and 5 Ba at 2.70 to 2.84 Å", "O6": "2 Ti at 1.92 and 2.09 Å (177° apart) and 4 Ba (2 at 2.77 and 2 at 2.80 Å)", "O7 and O8": "2 Ru at 2.00 Å (180° apart) and 4 Ba at 2.79 Å"}, "shortest_distances_of_other_pairs_Å": {"Ba–Ti": 3.39, "Ba–Ru": 3.43, "Ba–Ba": 3.86}, "lowest_mixture_of_other_formulas": [{"formula": "Ba2RuO4", "space_group": "I4/mmm", "share_of_atoms": 0.8, "formation_energy_eV_per_atom": -2.298, "structure_is_from": "the Materials Project"}, {"formula": "Ba2TiO4", "space_group": "P2_1/c", "share_of_atoms": 0.2, "formation_energy_eV_per_atom": -3.286, "structure_is_from": "the Materials Project"}], "energy_above_that_mixture_meV_per_atom": 3}, "structure": {"cell": {"a": 5.665, "b": 66.836, "c": 5.667}, "sites": [["Ba", "8c", 0, 0.0289, 0.0019], ["Ba", "8c", 0, 0.0709, 0.4999], ["Ba", "8c", 0, 0.129, 0.5], ["Ba", "8c", 0, 0.171, 1], ["Ba", "8c", 0, 0.229, 1], ["Ti", "4a", 0, 0, 0.5107], ["Ru", "8c", 0, 0.1, 1], ["Ru", "8c", 0, 0.2, 0.5], ["O", "8c", 0, 0.0296, 0.4933], ["O", "8c", 0, 0.0694, 1], ["O", "8c", 0, 0.1306, 1], ["O", "8c", 0, 0.1694, 0.5], ["O", "8c", 0, 0.2306, 0.5], ["O", "8d", 0.247, 0, 0.7425], ["O", "16e", 0.25, 0.0999, 0.25], ["O", "16e", 0.25, 0.2, 0.25]], "relaxed_in": "r²SCAN", "before_relaxation": {"source": "a guess, made by putting other elements into another crystal's structure, and relaxing or resizing it with learned potentials", "space_group": "Fmm2", "cell": {"a": 5.615, "b": 67.213, "c": 5.616}, "sites": [["Ba", "8c", 0, 0.0289, 0], ["Ba", "8c", 0, 0.0708, 0.4995], ["Ba", "8c", 0, 0.1291, 0.4991], ["Ba", "8c", 0, 0.1708, 0.9989], ["Ba", "8c", 0, 0.2292, 0.9989], ["Ti", "4a", 0, 0, 0.5062], ["Ru", "8c", 0, 0.1, 0.9994], ["Ru", "8c", 0, 0.2, 0.4991], ["O", "8c", 0, 0.0295, 0.4952], ["O", "8c", 0, 0.069, 0.9996], ["O", "8c", 0, 0.1309, 0.9993], ["O", "8c", 0, 0.1691, 0.4991], ["O", "8c", 0, 0.2309, 0.4991], ["O", "8d", 0.2486, 0, 0.7447], ["O", "16e", 0.25, 0.0999, 0.2494], ["O", "16e", 0.25, 0.2, 0.249]]}}, "notes_on_the_results": {"notes": ["Through its 9 O, Ba1 shares faces with 5 Ba and 4 Ti, edges with 4 Ba, and corners with 8 Ba and 1 Ru. Through its 9 O, Ba2 shares faces with 5 Ba and 4 Ru, edges with 4 Ba, and corners with 8 Ba and 1 Ti. Through their 9 O, Ba3 to Ba5 each share faces with 5 Ba and 4 Ru, edges with 4 Ba, and corners with 8 Ba and 1 Ru. Through its 6 O, Ti shares faces with 8 Ba, and corners with 2 Ba and 4 Ti (Ti–O–Ti 177°). Through its 6 O, each Ru shares faces with 8 Ba, and corners with 2 Ba and 4 Ru (Ru–O–Ru 180°).", "The relaxed crystal is itself among the listed phases, one built by analogy with a form of Sr₁₀TiRu₄O₂₀.", "The magnetic order is undecided, since the lowest states are too close to rank with confidence."]}, "run_times": {"relaxation_and_ground_state": ["The learned potential PET-MAD, first guess at the structure, which DFT may not use (35 atoms): 18 s on 4 vCPUs (AMD EPYC).", "r²SCAN single point, 29 runs: from 18 s (35 atoms, 63 k-points, light settings) to 13 min (70 atoms, 60 k-points, spin-polarised, light settings) on 16 vCPUs, summing to 73 min.", "r²SCAN relaxation, 7 runs (spin-polarised): from 2.0 min (35 atoms, 77 k-points, 8 steps) to 11 min (70 atoms, 196 k-points, 5 steps) on 16 vCPUs (AMD EPYC), summing to 40 min.", "r²SCAN relaxation, 2 runs (spin-polarised): 8.8 min (70 atoms, 196 k-points, 3 steps) and 27 min (140 atoms, 40 k-points, 17 steps) on 32 vCPUs (AMD EPYC).", "r²SCAN single point with band energies (35 atoms, 392 k-points, bands at 113 k-points, spin-polarised): 3.3 min on 16 vCPUs (AMD EPYC).", "Together these used 50 vCPU-hours."]}}